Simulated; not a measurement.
{"formula": "ZrNiSn", "space_group": "F-43m", "property": "point defect", "of": {"defect": "Ni vacancy"}, "method": {"name": "r²SCAN supercell at one k-point, searched from several starting structures in PBEsol, corrected for its size, and set against HSE06's band edges", "program": "VASP 6.6.1, with our DFT code for the band edges and the permittivity, and pydefect 0.10.1 for the correction"}, "notes": ["Charges from +2 to −2 were calculated, in a supercell of 48 atoms whose images lie 10.6 Å apart. There, at one mean-value k-point, away from Γ, VASP relaxed ten defect structures with PBEsol, and then, with r²SCAN, the best at each charge that the defect held. A relaxation stops, often at its first step in the second functional, once it is predicted to gain under 4 meV more in the first or 8 meV in the second, and that gain is counted. One that runs out of steps may have up to 50 meV left. The size correction (after Kumagai and Oba) uses a static permittivity of 25.", "The remaining notes are on the crystal's structure and ground state.", "In an intermetallic compound, boride, carbide or silicide of a transition metal, the gap in r²SCAN can be too wide as well as too narrow."], "caution": "The crystal's structure or ground state is in some doubt; see the notes after the results.", "structure": {"cell": {"a": 6.114}, "sites": [["Zr", "4a", 0, 0, 0], ["Ni", "4c", 0.25, 0.25, 0.25], ["Sn", "4b", 0.5, 0.5, 0.5]], "relaxed_in": "r²SCAN", "starting_structure": "a calculated one from the Materials Project"}, "values": {"host_band_gap_eV": 0.58, "stable_charges": [0], "transition_levels": [], "formation_energy_with_fermi_level_at_valence_band_top_eV": {"0": 1.03}, "formation_energy_with_fermi_level_in_mid_gap_eV": 1.03, "growth_for_these_energies": {"favours_the_defect": "most", "chemical_potentials_from_elements_at_0_K_eV": {"Ni": -1.07}, "in_equilibrium_with": ["solid Zr₅Sn₄ from the Materials Project", "solid ZrSn₂ from the Materials Project"]}, "opposite_growth": {"chemical_potentials_from_elements_at_0_K_eV": {"Ni": -0.02}, "in_equilibrium_with": ["solid Ni₃Sn₂ from the Materials Project", "solid Zr₂Ni₇ from the Materials Project"], "adds_to_formation_energy_eV": 1.05}}, "ground_state": {"method": "r²SCAN", "program": "our DFT code", "energy_above_hull_meV_per_atom": 0, "magnetic_order": "none"}, "notes_on_the_results": {"notes": ["Aligned by the mean electrostatic potential, HSE06's valence-band top lies 0.13 eV below r²SCAN's, and its conduction-band bottom 0.14 eV below r²SCAN's, whose gap is 0.59 eV with the supercell's settings. These values leave out spin–orbit coupling, which hardly changes the ground state's gap. Unless it is said below, a deep level stays put while those edges move, so its depth changes by that edge's shift.", "The defect is neutral at every Fermi level, with no level in the gap.", "At a charge of 0, its 4 nearest Zr (at first 2.65 Å away) move about 0.1 Å inwards, and its 4 nearest Sn (at first 2.65 Å away) move by under 0.05 Å on average.", "The remaining notes are on the crystal's structure and ground state.", "Learned potentials relaxed some other structures of this formula and put them higher, and DFT didn't calculate them, so one may still be lower."], "on_the_method": {"known_error": "This sort of defect wasn't checked systematically, but donors' levels deeper than 0.1 eV were 0.4 eV from measured ones on average, and anion vacancies' 0.6 eV; formation energies were 0.5 eV off for Schottky and Frenkel pairs, nearly all in halides, and a like calculation of neutral oxygen vacancies was 0.8 eV off."}}, "run_times": {"this_property": ["Our DFT code, r²SCAN single point (3 atoms, 6×6×6 k-mesh): 6 s on 4 vCPUs (Intel Xeon Platinum 8259CL).", "Our DFT code, HSE06 single point with band energies (3 atoms, 7×7×7 k-mesh, bands at 2 k-points): 11 s on 16 vCPUs (AMD EPYC).", "Our DFT code, r²SCAN single point with band energies (3 atoms, 7×7×7 k-mesh, bands at 4 k-points): 3 s on 4 vCPUs (AMD EPYC 9R45).", "Our DFT code, r²SCAN DFPT Γ-point phonons, permittivity and Born charges with their ground state (3 atoms, 7×7×7 k-mesh, further k-points of its own for the field's response): 17 s on 4 vCPUs (Intel Xeon Platinum 8488C).", "pydefect, finite-size charge corrections, 8 runs: 2 to 3 s each on 4 vCPUs, summing to 18 s.", "Its runs, timed or not, include those on the perfect crystal, and any on an element, but not those behind its hull of competing phases."]}}